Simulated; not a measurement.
{"formula": "LiSbTeO6", "space_group": "P-31c", "property": "Mössbauer parameters", "of": {"nucleus": "121Sb"}, "method": {"name": "r²SCAN", "program": "dft", "known_error": "In our tests its isomer shifts missed 16 measured ones by 0.5 mm/s on average, and its quadrupole couplings missed 83 measured ones of various elements, three of them Sb's, by 10% in the median."}, "notes": ["The parameters are for atoms at rest. Velocities are for the γ ray of 37.13 keV. The coupling is eQVzz, for the ground level's tabulated quadrupole moment Q of −543 mb (Stone, IAEA, INDC(NDS)-0833, 2021).", "The isomer shift is against InSb, from the density at the nucleus by a straight line that is fitted to the measured shifts of 16 sites. In our tests that line put InSb itself at +0.47 mm/s, and not at zero. How well it ranks similar crystals hasn't been tested.", "Spin–orbit coupling is left out, which can move the gradients at and beside Sb and Te. In our tests it moved some heavy elements' by next to nothing, and Bi's in Bi₂Se₃ by over half.", "The remaining notes are on the crystal's structure and ground state.", "The gap in r²SCAN is typically 20 to 30% too narrow, by our tests."], "structure": {"cell": {"a": 5.179, "c": 9.464}, "sites": [["Li", "2b", 0, 0, 0], ["Sb", "2c", "1/3", "2/3", 0.25], ["Te", "2d", "2/3", "1/3", 0.25], ["O", "12i", 0.0086, 0.3693, 0.637]], "relaxed_in": "r²SCAN", "starting_structure": "a calculated one from the Alexandria database"}, "values": {"sites": {"Sb": {"isomer_shift_mm_per_s": 7.88, "quadrupole_coupling_mm_per_s": -2.98, "Vzz_1e21_V_per_m2": 6.8, "asymmetry": 0, "Vzz_axis": "along c"}}}, "ground_state": {"method": "r²SCAN", "program": "dft", "energy_above_hull_meV_per_atom": 0, "magnetic_order": "none"}, "notes_on_the_results": {"notes": ["By Löwdin's projections, Sb's valence shell holds 1.00 s and 1.75 p electrons, of which the p orbital along the axis of Vzz holds 0.57 electrons, and the two across it 0.59 each on average. These counts move charge from anions to cations, so they compare only between sites with like neighbours, and to about 0.03 electron. In our tests an imbalance of under 0.2 electron followed the gradient poorly. In a few test crystals an s electron was worth about −19 mm/s of shift, and a p electron +1."]}, "run_times": {"this_property": ["r²SCAN single point with electric field gradients (18 atoms, 196 k-points): 9 s on 4 vCPUs (AMD EPYC).", "r²SCAN single point (18 atoms, 196 k-points): 11 s on 4 vCPUs (AMD EPYC).", "Together these used 80 vCPU-seconds."]}}